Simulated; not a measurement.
{"formula": "Cu2C3S3", "space_group": "P-1", "property": "relaxed structure and formation energy", "method": {"name": "r²SCAN", "program": "dft", "known_error": "On compounds other than oxides and halides in our tests, it missed measured formation enthalpies by 0.06 eV per atom and volumes by 1.6% on average. Its competing phases and elements may have used any of our builds. Put on one zero, their energies agreed within 0.13 meV per atom in nine of ten, but about one magnetic run in fifty ended in another state."}, "notes": ["The hull is built from a list of measured and predicted phases of these elements, in the same method. Most of those were relaxed by a learned potential and then loosely by DFT, which in a few left the potential's cell as it was.", "In our tests the cohesive energies of 22 transition metals missed by 0.4 eV per atom on average, and a compound carries its elements' errors in proportion.", "The states at the Fermi level are averaged over about 0.1 eV.", "A label such as Cu1 counts that element's sites, in the structure's order.", "Our list of phases has no other structure of this formula, so none was compared.", "r²SCAN puts Cu's and Ag's filled d levels too high, so such a compound's gap is typically 0.6 to 1.1 eV too narrow, and can close."], "structure": {"cell": {"a": 3.878, "b": 8.24, "c": 8.318, "alpha": 63.42, "beta": 83.74, "gamma": 83.48}, "sites": [["Cu", "1a", 0, 0, 0], ["Cu", "1f", 0.5, 0, 0.5], ["Cu", "2i", 0.2037, 0.6289, 0.4761], ["C", "2i", 0.306, 0.5927, 0.09], ["C", "2i", 0.3808, 0.6832, 0.9039], ["C", "2i", 0.4288, 0.4109, 0.1848], ["S", "2i", 0.0436, 0.7063, 0.1981], ["S", "2i", 0.2358, 0.9118, 0.7845], ["S", "2i", 0.3563, 0.2994, 0.4208]], "relaxed_in": "r²SCAN", "before_relaxation": {"source": "a calculated one from the Open Quantum Materials Database", "space_group": "P-1", "cell": {"a": 3.934, "b": 8.207, "c": 8.344, "alpha": 63.98, "beta": 83.47, "gamma": 84.52}, "sites": [["Cu", "1a", 0, 0, 0], ["Cu", "1f", 0.5, 0, 0.5], ["Cu", "2i", 0.2125, 0.6306, 0.4756], ["C", "2i", 0.3099, 0.5935, 0.091], ["C", "2i", 0.3892, 0.6837, 0.9052], ["C", "2i", 0.4242, 0.4111, 0.1843], ["S", "2i", 0.0496, 0.7057, 0.1994], ["S", "2i", 0.2582, 0.9122, 0.7881], ["S", "2i", 0.3463, 0.3004, 0.4188]]}}, "values": {"formation_energy_eV_per_atom": 0.03, "energy_above_hull_meV_per_atom": 177, "cohesive_energy_eV_per_atom": 4.91, "band_gap_eV": 0.0, "states_at_fermi_level_per_eV_per_atom": 0.14, "unenhanced_sommerfeld_coefficient_mJ_per_K2_per_mol_of_atoms": 0.32, "density_g_per_cm3": 3.65, "volume_Å3_per_atom": 14.73, "magnetic_order": "none", "dimensions_of_bonding": 3, "is_polar": false, "nearest_neighbours_Å": {"C–C": 1.4, "C–S": 1.75, "Cu–S": 2.24}, "neighbours": {"Cu1 and Cu2": "4 S at 2.24 to 2.30 Å [CuS₄ square]", "Cu3": "5 S (3 at 2.24 to 2.36 and 2 at 2.94 to 3.04 Å) and 2 Cu at 2.65 and 2.88 Å", "C1, C2 and C3": "2 C at 1.40 Å (119 to 121° apart) and 1 S at 1.75 to 1.76 Å", "S1": "1 C at 1.75 Å and 3 Cu (1 at 2.24, 1 at 2.25 and 1 at 3.04 Å)", "S2": "1 C at 1.75 Å and 2 Cu at 2.29 and 2.30 Å", "S3": "1 C at 1.76 Å and 3 Cu (1 at 2.24, 1 at 2.27 and 1 at 2.36 Å)"}, "shortest_distances_of_other_pairs_Å": {"Cu–C": 3.17}, "lowest_mixture_of_other_formulas": [{"formula": "CuS", "space_group": "R-3m", "share_of_atoms": 0.5, "formation_energy_eV_per_atom": -0.293, "structure_is_from": "our own calculations"}, {"formula": "C", "share_of_atoms": 0.375}, {"formula": "S", "share_of_atoms": 0.125}], "energy_above_that_mixture_meV_per_atom": 177}, "notes_on_the_results": {"notes": ["DFT reaches this structure both by itself and after a learned potential has taken the relaxation's first steps. No distortion of lower symmetry was looked for, except any that an order of spins or orbitals brings, so the crystal may be unstable against one.", "Through its 4 S, Cu1 shares corners with 6 Cu (Cu–S–Cu 119 to 154°). Through its 4 S, Cu2 shares corners with 8 Cu (Cu–S–Cu 101 to 156°). Through its 5 S, Cu3 shares a face with 1 Cu, an edge with 1 Cu, and corners with 7 Cu (Cu–S–Cu 101 to 156°). That count leaves out C.", "The formation energy is relative to fcc Cu, graphite and orthorhombic S₈.", "The CuS in the mixture lies 8 meV per atom below a measured form, which is in space group P6_3/mmc (COD 9009723).", "No lower state came from starting with parallel or opposed spins.", "It has no gap, as the valence and conduction bands overlap, by at least 0.50 eV."]}, "run_times": {"relaxation_and_ground_state": ["r²SCAN single point, 8 runs: from 11 s (16 atoms, 160 k-points, light settings) to 2.3 min (32 atoms, 72 k-points, spin-polarised, light settings) on 4 vCPUs, summing to 5.3 min.", "r²SCAN single point, 3 runs (spin-polarised, light settings): from 18 s (16 atoms, 144 k-points) to 26 s (32 atoms, 80 k-points) on 16 vCPUs, summing to 62 s.", "r²SCAN single point, 2 runs (32 atoms, spin-polarised, light settings): 3 s (72 k-points) and 4 s (80 k-points) on one H100 GPU.", "r²SCAN relaxation (16 atoms, 200 k-points, 7 steps): 5 s on one H100 GPU.", "r²SCAN relaxation (16 atoms, 63 k-points, 5 steps): 40 s on 4 vCPUs (Intel Xeon Platinum 8124M).", "r²SCAN single point with band energies, 2 runs (16 atoms, 200 k-points): 9 s (bands at 45 k-points) and 23 s (bands at 452 k-points) on 16 vCPUs (AMD EPYC).", "r²SCAN single point with band energies (16 atoms, 200 k-points, bands at 37 k-points): 39 s on 4 vCPUs (Intel Xeon 6975P-C).", "Together these used 51 vCPU-minutes and 12 s of an H100."]}}